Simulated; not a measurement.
{"formula": "Ni2Si", "space_group": "Pnma", "property": "surface energy and work function", "of": {"face": "(0 0 1)", "termination": "Ni, with Si at 0.64 Å beneath it as cut"}, "method": {"name": "r²SCAN on a slab", "program": "dft", "known_error": "In our r²SCAN tests, work functions were 0.2 eV too low on average and up to 0.7 (37 faces of 16 crystals), and five elements' mean surface energies within 21% of measurement; compounds' are untested."}, "notes": ["The slab has no spin, so any moment that Ni would take up at the face is left out.", "The surface stress is rough: in our test on one face of a metal, it went from 0.8 to 1.9 N/m with the mesh and the thickness.", "The cut breaks 43.8 Ni–Ni (2.54 to 2.69 Å) and 32.9 Ni–Si (2.29 to 2.55 Å) bonds per nm², for the two new faces together.", "The slab is bare and stoichiometric. A learned potential (PET-OMat) chose its cut and starting positions, from which r²SCAN relaxed it. A reconstruction may have been missed, and no other thickness was tried."], "values": {"surface_energy_J_per_m2": 2.23, "work_function_eV": 4.68, "tensile_surface_stress_averaged_over_directions_N_per_m": 2.3, "outer_atoms_move_out_from_slab_middle_A": {"Ni": -0.17}}, "measured": ["Measured on Ni2Si (Pnma): work function 4.9 eV.", "Measured on Ni2Si (Pnma): work function 4.94 eV."], "structure": {"cell": {"a": 4.935, "b": 3.698, "c": 7.006}, "sites": [["Ni", "4c", 0.042, 0.25, 0.2058], ["Ni", "4c", 0.1707, 0.25, 0.56], ["Si", "4c", 0.2102, 0.25, 0.8857]], "relaxed_in": "r²SCAN", "starting_structure": "a measured one from the Crystallography Open Database", "slab": {"atoms": 24, "thickness_A": 14.0, "surface_cell": {"a": 3.7, "b": 4.94, "gamma": 90.0}}}, "ground_state": {"method": "r²SCAN", "program": "dft", "energy_above_hull_meV_per_atom": 0, "magnetic_order": "none"}, "notes_on_the_results": {"notes": ["Another cut of this face gives 2.23 J/m²."]}, "run_times": {"this_property": ["The learned potential PET-OMat, first guess at the structure, which DFT may not use (12 atoms): 10 s on 4 vCPUs (AMD EPYC).", "The learned potential PET-OMat, screening and relaxations of candidate slabs, 3 runs (at most 112 atoms): from 22 s (1 face) to 2.5 min (14 faces) on 16 vCPUs (AMD EPYC), summing to 3.4 min.", "r²SCAN relaxation in a fixed cell, 4 runs (cell with vacuum): from 1.7 min (24 atoms, 80 k-points, 4 steps) to 11 min (60 atoms, 30 k-points, 4 steps) on 16 vCPUs, summing to 18 min.", "r²SCAN single point, 7 runs: from 37 s (12 atoms, 1,680 k-points) to 5.5 min (60 atoms, 56 k-points, cell with vacuum) on 16 vCPUs, summing to 12 min.", "Together these used 8.9 vCPU-hours.", "These runs were for 4 cuts of its faces together."]}}